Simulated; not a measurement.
{"formula": "PdAg4Au5", "space_group": "P-1", "property": "Bader charges", "method": {"name": "r²SCAN, with Bader's analysis of the density", "program": "our DFT code", "known_error": "In our tests on over 100 crystals, our DFT code's and VASP's mean charges of an element differed by 0.01 e in the median, and by about 0.3 e at most, in perchlorates, where our DFT code's match a calculation with all the electrons."}, "notes": ["A Bader charge is not an oxidation state: in a salt it's usually smaller, and in an alloy it also counts how the atoms share the space.", "Our own script averages the atoms' charges, and gives any maximum of the density on a bond between two like atoms of a non-metal or metalloid to those atoms.", "Electrons between the atoms, as in an electride, count as an atom's unless the density has a maximum there.", "The values leave out spin–orbit coupling."], "caution": "The crystal's structure or ground state is in some doubt; see the notes after the results.", "structure": {"cell": {"a": 5.001, "b": 5.019, "c": 7.65, "alpha": 70.88, "beta": 70.91, "gamma": 80.5}, "sites": [["Pd", "1a", 0, 0, 0], ["Ag", "2i", 0.0994, 0.5018, 0.2981], ["Ag", "2i", 0.297, 0.4994, 0.9019], ["Au", "1h", 0.5, 0.5, 0.5], ["Au", "2i", 0.1982, 0.9989, 0.6039], ["Au", "2i", 0.4005, 0.0007, 0.1967]], "relaxed_in": "r²SCAN", "starting_structure": "a calculated one from the Alexandria database"}, "values": {"mean_charges_e": {"Pd": -0.06, "Ag": 0.2, "Au": -0.14}, "mean_basin_volumes_Å3": {"Pd": 16.4, "Ag": 15.8, "Au": 18.3}}, "ground_state": {"method": "r²SCAN", "program": "our DFT code", "energy_above_hull_meV_per_atom": 13, "magnetic_order": "none"}, "notes_on_the_results": {"notes": ["The remaining notes are on the crystal's structure and ground state.", "Another structure of this formula, one from Alexandria in space group P4/mmm, lies 8 meV per atom below the crystal."]}, "run_times": {"this_property": ["Our DFT code, r²SCAN single point with Bader charges (10 atoms, 540 k-points): 18 s on 16 vCPUs (AMD EPYC)."]}}